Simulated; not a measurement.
{"formula": "SbPoCl", "space_group": "P6_3mc", "property": "lattice thermal conductivity", "of": {"temperature_K": 600}, "method": {"name": "the phonons' Boltzmann equation with three-phonon, four-phonon and isotope scattering, and wave-like tunnelling between branches, on forces from r²SCAN+rVV10", "program": "The DFT code, phono3py 4.13 and FourPhonon 1.3, with our own scripts for the force constants", "known_error": "In our tests near 300 K, some in PBEsol, crystals that were too anharmonic for this method or had imaginary modes came out at 0.3 to 4 times the measured value."}, "notes": ["The crystal is taken as perfectly ordered, and any mixing of its elements on one kind of site, as in a solid solution, would usually lower the conductivity, and greatly if their masses differ widely.", "Po is taken as one isotope, and the defects that radioactive decay leaves in a real crystal, which lower its conductivity, are left out.", "Wavevectors q are in the reciprocal axes of the conventional cell.", "The vibrations are calculated without spin–orbit coupling, which can shift them with such heavy atoms.", "The remaining notes are on the crystal's structure and ground state.", "Nearly all the compounds of Po from which the hull is built are copies of like elements' compounds, so a missing competing phase is likelier than usual.", "The ground state's two gaps alone don't show whether spin–orbit coupling has inverted the bands.", "Without spin–orbit coupling, the gap in r²SCAN+rVV10 of a compound of Pb, Bi or Po can be far wider than the real one, as it is in PbTe and Bi₂Te₃.", "With spin–orbit coupling a gap in r²SCAN+rVV10 is usually too narrow, unless the bands are inverted, so it needn't be nearer the real one than the gap without."], "caution": "Some of these results are doubtful; see the notes after them.", "values": {"conductivity_W_per_m_K": null}, "structure": {"cell": {"a": 4.219, "c": 12.374}, "sites": [["Sb", "2b", "1/3", "2/3", 0], ["Po", "2b", "1/3", "2/3", 0.3562], ["Cl", "2a", 0, 0, 0.1404]], "relaxed_in": "r²SCAN+rVV10", "starting_structure": "a calculated one, made by putting other elements into a structure from the Materials Project or the Crystallography Open Database, with its cell estimated from like compounds, by learned potentials and a fit to DFT's volumes"}, "ground_state": {"method": "r²SCAN+rVV10", "program": "dft", "energy_above_hull_meV_per_atom": 0, "magnetic_order": "none"}, "notes_on_the_results": {"notes": ["The conductivity isn't settled, since at 600 K the calculated widths of its phonons are on average 10.4% of their frequencies, and we trust this perturbation theory only up to 8%. Without four-phonon scattering, whose calculated rates are unsure once they are so high, the mean width would be 6.2%. The fitted force constants give no imaginary phonon.", "The solution itself came to 0.83 W/(m K), as a mean over directions. That and the figures below may be far off, and count as no values. In our tests, crystals that were too anharmonic mostly came out at 0.4 to 0.9 times their measured conductivities, but CuI at 4 times. The force constants were fitted to the forces in 124 randomly displaced supercells, with Born charges found by perturbation theory with r²SCAN.", "By direction, the solution came to 1.05 W/(m K) in the plane of a and b, and 0.38 along c. The lowest isn't settled, since much of it is tunnelling between modes, which this method overestimates across weakly bound layers or chains.", "The heat capacity is 1.30 MJ/(m³ K). In displacements as large as classical thermal motion's, the cubic forces are 27% of the harmonic ones. The strongest bonds set that figure, which says little of a loosely held atom. Over all the modes, most of which carry little heat, the phonons' widths are on average 10.4% of their frequencies, and would be 6.2% without four-phonon scattering. Four-phonon collisions make 20% of the scattering of those that carry the heat.", "Half of the heat is carried by phonons below 34 cm⁻¹, and nine tenths below 97, in a spectrum that reaches 202. Half is carried by free paths of over 6.2 nm, in modes that hold 2.8% of the heat capacity. Half is carried by phonons that are faster than 1.4 km/s, and half by those that live longer than 4.5 ps. These medians follow whichever modes still carry the heat, so more scattering can raise them.", "By frequency, in steps of 20 cm⁻¹ from zero, the shares of the heat are 29, 30, 26, 2, 3, 1, 2 and 4%, with 2% above 160. By branch, counted from the lowest at each wavevector, the first 6 carry 14, 22, 22, 12, 11 and 6%, and the other 12 together 13%.", "These are the 8 modes with the largest shares of the heat on this mesh of 2,023 wavevectors, each with its number of equivalent wavevectors, its frequency, speed and lifetime, and their joint share: branch 2 at q = (1/17, 0, 0), ×6, 9 cm⁻¹, 1.7 km/s, 110 ps, 5.6%; branch 3 at q = (1/17, 0, 0), ×6, 17 cm⁻¹, 3.0 km/s, 27 ps, 4.7%; branch 2 at q = (1/17, 0, 1/7), ×12, 11 cm⁻¹, 1.6 km/s, 39 ps, 3.0%; branch 3 at q = (1/17, 0, 1/7), ×12, 19 cm⁻¹, 2.8 km/s, 10 ps, 2.5%; branch 1 at q = (1/17, 0, 1/7), ×12, 9 cm⁻¹, 1.4 km/s, 29 ps, 1.6%; branch 2 at q = (1/17, 1/17, 1/7), ×12, 17 cm⁻¹, 1.7 km/s, 18 ps, 1.2%; branch 4 at q = (1/17, 1/17, 1/7), ×12, 29 cm⁻¹, 2.5 km/s, 7.4 ps, 1.2%; branch 1 at q = (1/17, 0, 0), ×6, 8 cm⁻¹, 1.4 km/s, 30 ps, 1.1%. The modes nearest Γ also stand for the longer waves that the mesh misses, so their shares, and those of the lowest frequencies, depend on the mesh. The four-phonon rates are sampled at random, so the lifetime and share of a mode that is scattered mostly that way can be far off.", "It would be 24% higher without four-phonon scattering, the same with one isotope of each element, and 1% lower by relaxation times, which treat every collision as resisting the flow. Tunnelling between modes gives 18% of it, or 0.15 W/(m K), which is left out of the shares of the heat above. Our own correction for the longest sound waves, which phono3py's mesh samples poorly, gives 7% of the conductivity. In grains of 100 nm, whose walls scatter every phonon, it is 0.72 W/(m K), or 87% as much. That includes 0.15 W/(m K) of tunnelling, which was calculated again with the walls' scattering added to the modes' widths. Of the heat in those grains, tunnelling aside, half is carried below 38 cm⁻¹ and nine tenths below 113, and the lowest three branches carry 53%. Tunnelling isn't calculated again for the mean values without four-phonon scattering and with one isotope of each element, but is held at 0.15 W/(m K).", "By the fitted force constants, the lowest optical mode at Γ is 20 cm⁻¹, moving the atoms mostly perpendicular to c, with 56% of its kinetic energy on Po and 42% on Sb; and the lowest mode of the waves that double the cell, at A, is 16 cm⁻¹, moving the atoms mostly perpendicular to c, with 56% of its kinetic energy on Po and 39% on Sb. Under 40 cm⁻¹ the fit can be off by tens of cm⁻¹, and can hide a weak instability. A mode can be low because its atoms are heavy, so these shares needn't show which atom is held most loosely.", "At 600 K its phonons are strongly damped. Heat then also shifts their frequencies, which is left out, and can change the value by a third or more.", "A separate calculation of its harmonic spectrum, by frozen waves, found no imaginary mode at its own wavevectors."]}, "run_times": {"this_property": ["Drawing of randomly displaced supercells: 1 s on 4 vCPUs (AMD EPYC).", "r²SCAN+rVV10 single point, 94 runs: from 24 s (24 atoms, 12 k-points) to 1.8 min (30 atoms, 24 k-points) on 16 vCPUs (Intel Xeon), summing to 68 min.", "r²SCAN+rVV10 single point, 34 runs: from 35 s (18 atoms, 16 k-points) to 2.2 min (24 atoms, 2×2×2 k-mesh) on 4 vCPUs, summing to 53 min.", "r²SCAN DFPT permittivity and Born charges with their ground state (6 atoms, 243 k-points, 1,536-point k-mesh for the field's response in a reduced basis, 3,872-point k-mesh for the sum of the electric susceptibility): 3.0 min on 16 vCPUs (Intel Xeon).", "phono3py and FourPhonon, phonon Boltzmann transport with three-phonon scattering and randomly sampled four-phonon processes, after a fit of force constants to given forces (6 atoms, 2,023 three-phonon q-points): 4.0 min on 16 vCPUs (AMD EPYC).", "Together these used 24 vCPU-hours."]}}